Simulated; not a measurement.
{"formula": "CuAlTeS", "space_group": "I2_12_12_1", "property": "infrared spectrum", "method": {"name": "r²SCAN, from the harmonic vibrations at Γ and the Born charges", "program": "dft", "known_error": "In our tests of r²SCAN on 200 measured infrared and Raman lines of 41 crystals, half of the frequencies were within 1.6% and nine in ten within 7%, soft ones worst, but no intensity was compared with a measurement."}, "notes": ["By symmetry, the optical modes are 4A, seen in Raman spectra alone; and 5B1 + 6B2 + 6B3, seen in both Raman and infrared spectra.", "Only a few kinds of bond are examined in naming a mode's motion, so it may also stretch others.", "The lines are at their harmonic, transverse frequencies. Stability away from Γ wasn't calculated. Intensities are areas, averaged over directions and for a mole of the formula as it's written. A relative one has the largest as 100, and is null where symmetry forbids the line. Brackets give the direction of the field that is absorbed. Only the main shares of the kinetic energy are given.", "The values leave out spin–orbit coupling.", "The remaining notes are on the crystal's structure and ground state.", "r²SCAN puts Cu's and Ag's filled d levels too high, so such a compound's gap is typically 0.6 to 1.1 eV too narrow, and can close."], "caution": "Some of these results are doubtful; see the notes after them.", "structure": {"cell": {"a": 5.676, "b": 5.689, "c": 11.198}, "sites": [["Cu", "4c", 0, 0.25, 0.1009], ["Al", "4c", 0, 0.25, 0.6105], ["Te", "4a", 0.2376, 0, 0.25], ["S", "4b", 0.25, 0.5139, 0]], "relaxed_in": "r²SCAN", "starting_structure": "a calculated one from the Open Quantum Materials Database"}, "values": {"infrared_active_lines": 17, "strongest_line_cm-1": 369, "its_intensity_km_per_mol": 338, "total_intensity_km_per_mol": 1203, "highest_polar_longitudinal_frequency_cm-1": 420, "lines": [{"frequency_cm-1": 59, "symmetry": "B2 (∥ b)", "relative_intensity": 0, "raman_active": true, "kinetic_energy": "Cu 59%, Te 28%"}, {"frequency_cm-1": 67, "symmetry": "B3 (∥ a)", "relative_intensity": 0, "raman_active": true, "kinetic_energy": "Cu 72%, Te 16%"}, {"frequency_cm-1": 89, "symmetry": "B1 (∥ c)", "relative_intensity": 0, "raman_active": true, "kinetic_energy": "Te 50%, Cu 34%"}, {"frequency_cm-1": 90, "symmetry": "A", "relative_intensity": null, "raman_active": true, "kinetic_energy": "Cu 61%, Te 34%"}, {"frequency_cm-1": 92, "symmetry": "B2 (∥ b)", "relative_intensity": 0, "raman_active": true, "kinetic_energy": "Te 51%, Cu 39%"}, {"frequency_cm-1": 132, "symmetry": "B3 (∥ a)", "relative_intensity": 2, "raman_active": true, "kinetic_energy": "Cu 49%, Al 25%, S 25%"}, {"frequency_cm-1": 154, "symmetry": "B3 (∥ a)", "relative_intensity": 0, "raman_active": true, "kinetic_energy": "Cu 42%, Te 23%, Al 19%"}, {"frequency_cm-1": 157, "symmetry": "A", "relative_intensity": null, "raman_active": true, "kinetic_energy": "Te 62%, Cu 37%"}, {"frequency_cm-1": 163, "symmetry": "B1 (∥ c)", "relative_intensity": 3, "raman_active": true, "kinetic_energy": "Te 62%, Cu 37%"}, {"frequency_cm-1": 164, "symmetry": "B2 (∥ b)", "relative_intensity": 3, "raman_active": true, "kinetic_energy": "Cu 52%, Te 46%"}, {"frequency_cm-1": 175, "symmetry": "B2 (∥ b)", "relative_intensity": 0, "raman_active": true, "kinetic_energy": "S 43%, Cu 25%, Al 22%", "motion": "stretches Cu–S"}, {"frequency_cm-1": 236, "symmetry": "B3 (∥ a)", "relative_intensity": 9, "raman_active": true, "kinetic_energy": "S 86%", "motion": "stretches Cu–S"}, {"frequency_cm-1": 237, "symmetry": "B1 (∥ c)", "relative_intensity": 1, "raman_active": true, "kinetic_energy": "S 47%, Te 33%, Al 19%"}, {"frequency_cm-1": 249, "symmetry": "B1 (∥ c)", "relative_intensity": 19, "raman_active": true, "kinetic_energy": "S 82%", "motion": "stretches Cu–S"}, {"frequency_cm-1": 261, "symmetry": "A", "relative_intensity": null, "raman_active": true, "kinetic_energy": "S 77%, Al 19%"}, {"frequency_cm-1": 325, "symmetry": "B2 (∥ b)", "relative_intensity": 38, "raman_active": true, "kinetic_energy": "Al 86%"}, {"frequency_cm-1": 338, "symmetry": "B3 (∥ a)", "relative_intensity": 16, "raman_active": true, "kinetic_energy": "Al 88%"}, {"frequency_cm-1": 368, "symmetry": "A", "relative_intensity": null, "raman_active": true, "kinetic_energy": "Al 75%, S 22%", "motion": "stretches Al–S"}, {"frequency_cm-1": 369, "symmetry": "B1 (∥ c)", "relative_intensity": 100, "raman_active": true, "kinetic_energy": "S 54%, Al 44%", "motion": "stretches Al–S"}, {"frequency_cm-1": 386, "symmetry": "B3 (∥ a)", "relative_intensity": 96, "raman_active": true, "kinetic_energy": "Al 52%, S 48%", "motion": "stretches Al–S"}, {"frequency_cm-1": 389, "symmetry": "B2 (∥ b)", "relative_intensity": 67, "raman_active": true, "kinetic_energy": "Al 67%, S 33%", "motion": "stretches Al–S"}]}, "ground_state": {"method": "r²SCAN", "program": "dft", "energy_above_hull_meV_per_atom": 71, "magnetic_order": "none"}, "notes_on_the_results": {"notes": ["The second strongest line, at 386 cm⁻¹, is 96% as strong as the strongest, so a small error could make them change places.", "The Born charges, as means over directions and each element's atoms, are 0.78 for Cu, 2.59 for Al, −1.38 for Te and −2.00 for S. A line's dipole needn't follow from the mean Born charges, since their principal values run from −2.03 to −0.93 for Te and from −2.73 to −1.36 for S."]}, "run_times": {"this_property": ["r²SCAN DFPT Γ-point phonons, permittivity and Born charges with their ground state (8 atoms, 128 k-points, further k-points of its own for the field's response): 56 s on 16 vCPUs (AMD EPYC)."]}}